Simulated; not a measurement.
{"formula": "Zn2GaPN4", "space_group": "I-4", "property": "surface energy and band edges", "of": {"face": "(0 0 1)", "terminations": ["Zn (out of ZnGa), with 2 N at 1.16 Å beneath it as cut", "Ga (out of ZnGa), with 2 N at 1.16 Å beneath it as cut"]}, "method": {"name": "r²SCAN on a slab, with HSE06 for the band edges that are marked so", "program": "dft", "known_error": "We haven't tested such a face's values against measurement."}, "notes": ["The surface stress is rough: in our test on one face of a metal, it went from 0.8 to 1.9 N/m with the mesh and the thickness.", "The cut shares one plane's atoms unevenly between the two sides, and a face that ends in a whole plane can have very different values.", "The cut breaks 10.0 Ga–N (1.93 Å) and 10.0 Zn–N (2.02 Å) bonds per nm², for the two new faces together.", "The slab's two sides differ, so its energy and stress are their means, and any pair of numbers is in the order of the terminations.", "The slab is bare and stoichiometric. A learned potential (PET-OMat) chose its cut and starting positions, from which r²SCAN relaxed it, with its middle held. A reconstruction may have been missed.", "The remaining notes are on the crystal's structure and ground state.", "The gap in r²SCAN is typically 20 to 30% too narrow, by our tests."], "caution": "Some of these results are doubtful; see the notes after them.", "values": {"mean_surface_energy_J_per_m2": 2.98, "ionisation_energy_eV": null, "electron_affinity_eV": null, "mean_tensile_surface_stress_averaged_over_directions_N_per_m": 0.1, "outer_atoms_move_out_from_slab_middle_A": [{"Zn": -0.46}, {"Ga": -0.26}]}, "structure": {"cell": {"a": 4.471, "c": 8.479}, "sites": [["Zn", "2a", 0, 0, 0], ["Zn", "2c", 0, 0.5, 0.25], ["Ga", "2b", 0, 0, 0.5], ["P", "2d", 0, 0.5, 0.75], ["N", "8g", 0.2047, 0.2784, 0.6363]], "relaxed_in": "r²SCAN", "starting_structure": "a calculated one from the Alexandria database", "slab": {"atoms": 40, "thickness_A": 21.2, "surface_cell": {"a": 4.47, "b": 4.47, "gamma": 90.0}}}, "ground_state": {"method": "r²SCAN", "program": "dft", "energy_above_hull_meV_per_atom": 12, "magnetic_order": "none"}, "notes_on_the_results": {"notes": ["Once relaxed, the slab seems to have an electric field inside, which tilts its levels from one face to the other. So its levels are unreliable, and aren't given as values.", "The slab has no gap, because its faces have states of their own or charge passes between them. Moments or a larger reconstruction could open a gap and lower the energy.", "Another cut of this face gives 2.97 J/m², as the mean of its two sides.", "The remaining notes are on the crystal's structure and ground state.", "The crystal lies 12 meV per atom above another structure of this formula, one from our own calculations in space group Pc."]}, "run_times": {"this_property": ["The learned potential PET-OMat, first guess at the structure, which DFT may not use (8 atoms): 13 s on 4 vCPUs (AMD EPYC).", "The learned potential PET-OMat, screening and relaxations of candidate slabs, 4 runs (at most 128 atoms): from 60 s (1 face) to 7.7 min (14 faces) on 16 vCPUs (AMD EPYC), summing to 11 min.", "r²SCAN single point, 25 runs: from 22 s (40 atoms, 25 k-points, cell with vacuum) to 5.2 min (80 atoms, 77 k-points, cell with vacuum) on 16 vCPUs, summing to 33 min.", "r²SCAN single point, 8 runs: from 7 s (8 atoms, 128 k-points) to 29 s (64 atoms, 4 k-points, cell with vacuum) on 4 vCPUs, summing to 2.4 min.", "r²SCAN relaxation in a fixed cell, 11 runs (cell with vacuum): from 12 s (24 atoms, 16 k-points, 5 steps) to 2.5 min (80 atoms, 35 k-points, 5 steps) on 16 vCPUs (AMD EPYC), summing to 9.7 min.", "HSE06 single point with band energies (8 atoms, 5×5×5 k-mesh, bands at 3 k-points): 10 s on 16 vCPUs (AMD EPYC).", "r²SCAN single point with band energies, 2 runs (8 atoms, bands at 1 k-point): 6 s (75 k-points) and 7 s (5×5×5 k-mesh) on 4 vCPUs (Intel Xeon).", "r²SCAN single point with band energies (96 atoms, 12 k-points, bands at 16 k-points, cell with vacuum): 80 s on 16 vCPUs (AMD EPYC).", "HSE06 single point, 4 runs (cell with vacuum): from 4.3 min (24 atoms, 25 k-points) to 39 min (48 atoms, 12 k-points) on 16 vCPUs (AMD EPYC), summing to 80 min.", "Together these used 36 vCPU-hours.", "These runs were for 6 cuts of its faces together."]}}